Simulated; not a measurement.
{"formula": "Rb3Li2UBr9", "space_group": "P-3m1", "property": "band gap", "method": {"name": "HSE06, without phonons or spin–orbit coupling", "program": "dft", "known_error": "We have no test on such magnets, and in our tests on four magnetic dioxides of actinides HSE06 missed the measured gap by 0.3 eV on average."}, "notes": ["The least direct gap is taken within one spin.", "Spin–orbit coupling, which is left out, splits a partly filled f shell, and may change this gap markedly.", "The remaining notes are on the crystal's structure and ground state.", "The ground state's moments on uranium are the spins alone, without the orbital moments that spin–orbit coupling brings. The real moments on uranium, and their order, may be quite different, or they may vanish.", "r²SCAN+U can choose the wrong magnetic order, or give one to a crystal that really has none."], "caution": "The crystal's structure or ground state is in some doubt; see the notes after the results.", "structure": {"cell": {"a": 7.743, "c": 9.768}, "sites": [["Rb", "1a", 0, 0, 0], ["Rb", "2d", "1/3", "2/3", 0.2816], ["Li", "2d", "1/3", "2/3", 0.8864], ["U", "1b", 0, 0, 0.5], ["Br", "3e", 0.5, 0, 0], ["Br", "6i", 0.1679, 0.8321, 0.6667]], "relaxed_in": "r²SCAN+U (U = 1 eV on uranium)", "starting_structure": "a calculated one from the Alexandria database"}, "values": {"band_gap_eV": 2.89, "gap_type": "indirect", "valence_top_at": "Γ", "conduction_bottom_at": "M", "least_direct_gap_eV": 3.07, "least_direct_gap_at": "M", "band_gap_with_spin_orbit_eV": null, "sizes_of_the_largest_moments_within_atomic_spheres_μB": {"U": 1.94}}, "ground_state": {"method": "r²SCAN+U", "program": "dft", "energy_above_hull_meV_per_atom": 31, "band_gap_eV": 1.62, "band_gap_with_spin_orbit_eV": 1.37, "magnetic_order": "ferromagnetic", "kind_of_order_is_decided_in_this_method": false}, "notes_on_the_results": {"notes": ["Both edges belong to the majority spin.", "HSE06 with spin–orbit coupling isn't set up here for magnets. The change that the coupling makes in r²SCAN+U would leave a gap of 2.64 eV, but what it does to this partly filled shell there needn't hold in HSE06.", "The remaining notes are on the crystal's structure and ground state.", "The magnetic order is undecided, since the lowest states are too close to rank with confidence. The spins lie 7.7 Å or more apart and hardly couple, so they would be paramagnetic at all but the lowest temperatures.", "The gap depends on the order: in r²SCAN+U and on the same k-points, another state, with opposed spins and no net moment, has a gap that is 0.10 eV wider."]}, "run_times": {"this_property": ["HSE06 single point with band energies (15 atoms, 18 k-points, bands at 3 k-points, spin-polarised): 4.2 min on 16 vCPUs (Intel Xeon).", "HSE06 single point with band energies (15 atoms, 18 k-points, bands at 3 k-points, spin-polarised): 13 min on 32 vCPUs (Intel Xeon).", "PBEsol+U single point, 7 runs (15 atoms, 9 k-points, spin-polarised): 39 s to 2.7 min each on 4 vCPUs (Intel Xeon), summing to 12 min.", "PBEsol+U search for the lowest filling of the orbitals (15 atoms, 9 k-points, spin-polarised, light settings): 14 min on 4 vCPUs (Intel Xeon).", "Together these used 9.6 vCPU-hours."]}}